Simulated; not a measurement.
{"material": "P6₃/mmc Ru(0001) on Pm-3m VTc(111)", "family": "joints between two conductors", "design": {"substrate": "VTc", "film": "Ru", "fit": 1}, "method": "One abrupt interface between two stoichiometric slabs in vacuum, at 0 K, with the film strained to the substrate. Indices are on the axes of each space group's standard setting. Each crystal was relaxed beforehand in r²SCAN+rVV10 in VASP. The learned potential PET-MAD ranked its faces and endings, and with D3 chose the arrangement, and but for magnetic metals and some other magnets set the film's thinning and inner displacements and each slab's far face, which DFT holds as they are. r²SCAN+rVV10 in our DFT code (PAW, 480 eV, dipole correction) relaxed up to 6 Å on each side of the interface, and the same atoms of each slab alone, for up to three pairs of endings. The values are those of the pair with the highest work of separation less the cost of its two cuts, which is the potential's less what the bare slabs gain in DFT.", "check_against_measurements": {"summary": "The works were compared with published values for 30 pairs. The 6 pairs of solid elements, whose values rest on estimated surface energies, were 0.27 J/m² off (root mean square), but the 24 of a metal on a carbide, nitride or boride, mostly measured as liquid drops and then raised by 28% (the median by which the solid metals' calculated surface energies exceed their liquids' measured surface tensions), were 1.3 J/m² too high on average, and their differences hardly beat predicting none (1.15 against 1.26 J/m²). The work functions of 41 faces, nearly all of elements, were 0.31 eV off, and 0.11 eV too low on average. Works between other compounds, and the distance, are unchecked. About a fifth of the library was added after this comparison: most of its magnets, ordered alloys and semimetals, every crystal of over 24 atoms, and those with Pr, Nd or a noble gas.", "properties": {"work of separation": {"bar": "missed, with an error in a change of 1.18 J/m², against a bar of 0.45 and 1.44 for predicting no change", "least_change_taken_as_resolved": "1.45 J/m²"}, "contact potential": {"bar": "missed, with an error in a change of 0.41 eV, against a bar of 0.30 and 0.82 for predicting no change", "least_change_taken_as_resolved": "0.45 eV"}}}, "warnings": ["Nothing tests how far the two crystals would react in time, or whether this interface could be grown. Other faces, endings or oxygen contents can give very different values."], "substrate": {"formula": "VTc", "space_group": "Pm-3m", "lattice_lengths_A": [3.003, 3.003, 3.003], "face": "(111)", "cells_in_the_ending": 1, "outer_planes_before_relaxing": "V, Tc at 0.9 Å, V at 1.7 Å, Tc at 2.6 Å", "on_the_relaxed_bare_face": "each element's outermost atom lies at a depth of 0.0 Å for V and 0.7 Å for Tc", "bare_work_function_eV": 3.99}, "film": {"formula": "Ru", "space_group": "P6_3/mmc", "lattice_lengths_A": [2.699, 2.699, 4.267], "face": "(0001)", "cells_in_the_ending": 1, "outer_planes_before_relaxing": "Ru, Ru at 2.1 Å", "note": "The lattice lengths are the unstrained crystal's, and the bare levels the strained film's.", "bare_work_function_eV": 5.01}, "fit": "7 cells of Ru(0001) on 3 of VTc(111), with [5-4-10] along [1-21], in 46.9 Å² and 84 atoms; the film is strained by +3.0% and +3.0% in the plane and −1.3% along its normal", "values": {"work_of_separation_J_per_m2": 5.17, "shortest_distance_across_A": 2.25, "contact_potential_eV": 1.03}, "standard_errors": {}, "definitions": {"work_of_separation_J_per_m2": "The energy to part the interface into two relaxed slabs, with the film still strained.", "shortest_distance_across_A": "The shortest distance between an atom of the substrate and one of the film.", "contact_potential_eV": "The film's work function less the substrate's, on the bare faces that join."}, "search": ["the learned potential PET-MAD, with D3's dispersion, relaxed 32 placings of 2 pairs of endings, and has a work of separation of 5.56 J/m² for this one", "VTc ends, before relaxing and in one cell of its face, in V, Tc at 0.9 Å, V at 1.7 Å, Tc at 2.6 Å", "Ru ends, before relaxing and in one cell of its face, in Ru, Ru at 2.1 Å"], "other_endings": ["in the same DFT with VTc ending in Tc, V at 0.9 Å, Tc at 1.7 Å, V at 2.6 Å, which ranks 0.34 J/m² behind: contact potential +0.85 eV and work of separation 4.84 J/m², with a bare work function of 4.16 eV for VTc and Ru–Tc nearest across (its joined cell's furthest atom, of Tc, moved 0.25 Å)"], "bonding": "shortest distance across 2.25 Å (Ru–V, the film's atom first); contacts within 1.17 times their covalent radii and 0.7 Å of both atoms' shortest: Ru–V 27.7 per nm² at 2.25–2.88 Å, Ru–Tc 12.8 per nm² at 2.69–3.01 Å", "structure": {"cell_A": [[0.0, 7.356, 0.0], [-6.371, -3.678, 0.0], [0.0, 0.0, 36.0]], "symbols": "Tc V Tc V Tc V Tc V Tc V Tc V Tc V Tc V Tc V Tc V Tc V Tc V Tc V Tc V Tc V Tc V Tc V Tc V Tc V Tc V Tc V Ru Ru Ru Ru Ru Ru Ru Ru Ru Ru Ru Ru Ru Ru Ru Ru Ru Ru Ru Ru Ru Ru Ru Ru Ru Ru Ru Ru Ru Ru Ru Ru Ru Ru Ru Ru Ru Ru Ru Ru Ru Ru", "substrate_atoms": 42, "positions_from_the_learned_potential_A": [[-2.12, 1.22, 6.51], [-4.25, -0.0, 7.23], [-4.25, 2.45, 8.01], [-2.12, 1.23, 8.85], [-4.25, -0.0, 9.74], [-4.25, 2.45, 10.6], [-2.12, 1.23, 11.46], [-4.25, -0.0, 12.31], [-4.25, 2.45, 13.18], [-2.12, 1.25, 14.02], [-4.22, -0.02, 14.86], [-4.25, 2.45, 15.78], [-2.13, 1.36, 16.63], [-3.98, -0.12, 17.32], [-4.25, 4.9, 6.51], [-6.37, 3.67, 7.23], [-6.37, -1.23, 8.01], [-4.25, 4.9, 8.85], [-6.37, 3.68, 9.74], [-6.37, -1.23, 10.6], [-4.25, -2.45, 11.46], [-0.0, 0.0, 12.31], [-6.37, -1.23, 13.2], [-4.27, -2.46, 14.02], [-0.03, -0.01, 14.86], [-6.37, -1.23, 15.84], [-4.35, 4.83, 16.63], [-0.24, 7.18, 17.33], [-6.37, 1.22, 6.51], [-2.12, 3.67, 7.23], [-2.12, 6.13, 8.01], [-6.37, 1.23, 8.85], [-2.12, 3.68, 9.74], [-2.12, 6.13, 10.6], [-0.0, 4.9, 11.46], [-2.12, 3.68, 12.31], [-2.12, 6.13, 13.16], [-6.35, 1.21, 14.02], [-2.11, 3.71, 14.86], [-2.12, -1.22, 15.64], [-6.25, 1.17, 16.63], [-2.15, 3.97, 17.33], [-6.37, -1.23, 29.49], [-5.16, -0.18, 27.47], [-6.37, -1.23, 25.35], [-5.14, -0.14, 23.27], [-6.37, -1.22, 21.28], [-5.32, -0.16, 19.14], [-3.64, -0.7, 29.49], [-2.43, 0.35, 27.47], [-3.64, -0.7, 25.35], [-2.42, 0.36, 23.25], [-3.65, -0.66, 21.17], [-2.34, 0.35, 19.09], [-4.55, 4.03, 29.49], [-3.34, 5.08, 27.47], [-4.55, 4.03, 25.35], [-3.34, 5.08, 23.25], [-4.51, 3.98, 21.13], [-3.38, 5.15, 19.09], [-0.91, -0.18, 29.49], [-6.07, -2.8, 27.47], [-0.91, -0.18, 25.35], [-6.04, -2.83, 23.27], [-0.87, -0.19, 21.17], [-5.97, -2.67, 19.15], [-1.82, 4.55, 29.49], [-0.61, 5.6, 27.47], [-1.82, 4.55, 25.35], [-0.6, 5.6, 23.25], [-1.85, 4.53, 21.17], [-0.64, 5.52, 19.09], [-2.73, 1.92, 29.49], [-1.52, 2.98, 27.47], [-2.73, 1.93, 25.35], [-1.55, 2.97, 23.27], [-2.8, 1.92, 21.13], [-1.45, 2.82, 19.15], [-5.46, 1.4, 29.49], [-4.25, 2.45, 27.47], [-5.46, 1.4, 25.35], [-4.25, 2.45, 23.27], [-5.43, 1.46, 21.13], [-4.24, 2.45, 18.47]], "relaxed_positions_A": [[-2.12, 1.22, 6.51], [-4.25, -0.0, 7.23], [-4.25, 2.45, 8.01], [-2.12, 1.23, 8.85], [-4.25, -0.0, 9.74], [-4.25, 2.45, 10.6], [-2.12, 1.23, 11.46], [-4.25, -0.0, 12.34], [-4.25, 2.45, 13.2], [-2.13, 1.26, 14.05], [-4.22, -0.01, 14.9], [-4.25, 2.45, 15.84], [-2.13, 1.35, 16.68], [-3.96, -0.18, 17.4], [-4.25, 4.9, 6.51], [-6.37, 3.67, 7.23], [-6.37, -1.23, 8.01], [-4.25, 4.9, 8.85], [-6.37, 3.68, 9.74], [-6.37, -1.23, 10.6], [-4.25, -2.45, 11.46], [-0.0, 0.0, 12.34], [-6.37, -1.23, 13.22], [-4.27, -2.47, 14.05], [-0.02, -0.01, 14.9], [-6.37, -1.22, 15.87], [-4.35, 4.84, 16.68], [-0.3, 7.2, 17.4], [-6.37, 1.22, 6.51], [-2.12, 3.67, 7.23], [-2.12, 6.13, 8.01], [-6.37, 1.23, 8.85], [-2.12, 3.68, 9.74], [-2.12, 6.13, 10.6], [0.0, 4.9, 11.46], [-2.12, 3.68, 12.34], [-2.12, 6.13, 13.17], [-6.34, 1.22, 14.05], [-2.12, 3.71, 14.9], [-2.13, -1.23, 15.65], [-6.26, 1.17, 16.68], [-2.11, 4.02, 17.4], [-6.38, -1.23, 29.56], [-5.16, -0.18, 27.54], [-6.38, -1.23, 25.42], [-5.16, -0.15, 23.32], [-6.38, -1.23, 21.33], [-5.33, -0.14, 19.19], [-3.65, -0.7, 29.56], [-2.43, 0.35, 27.54], [-3.65, -0.7, 25.42], [-2.42, 0.35, 23.31], [-3.66, -0.67, 21.24], [-2.36, 0.37, 19.18], [-4.56, 4.03, 29.56], [-3.34, 5.08, 27.54], [-4.56, 4.03, 25.42], [-3.35, 5.08, 23.31], [-4.53, 3.97, 21.21], [-3.4, 5.12, 19.18], [-0.92, -0.18, 29.56], [-6.07, -2.81, 27.54], [-0.92, -0.18, 25.42], [-6.05, -2.83, 23.32], [-0.88, -0.18, 21.25], [-5.96, -2.68, 19.2], [-1.83, 4.55, 29.56], [-0.61, 5.6, 27.54], [-1.83, 4.55, 25.42], [-0.62, 5.59, 23.3], [-1.85, 4.52, 21.25], [-0.63, 5.53, 19.18], [-2.74, 1.92, 29.56], [-1.52, 2.97, 27.54], [-2.74, 1.92, 25.42], [-1.56, 2.96, 23.32], [-2.8, 1.92, 21.21], [-1.47, 2.81, 19.2], [-5.47, 1.4, 29.56], [-4.25, 2.45, 27.54], [-5.47, 1.4, 25.42], [-4.25, 2.45, 23.34], [-5.44, 1.45, 21.21], [-4.25, 2.45, 18.52]], "largest_force_eV_per_A": 0.056}, "run_times": ["structure search with the learned potential PET-MAD and D3 (84 atoms): 137 s on 16 vCPUs (AMD EPYC).", "r²SCAN+rVV10 relaxation of a slab in our DFT code, 5 runs (42 to 84 atoms): 77 to 727 s each on 16 vCPUs (AMD EPYC, Intel Xeon).", "r²SCAN+rVV10 single point of a slab in our DFT code, 5 runs (42 to 84 atoms): 49 to 421 s each on 16 vCPUs (AMD EPYC, Intel Xeon)."]}